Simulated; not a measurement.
{"formula": "Fe3InSnS2", "space_group": "R-3m", "property": "magnetic ground state among collinear orders", "method": {"name": "r²SCAN", "program": "dft", "known_error": "On metals of V to Ni other than oxides and halides in our tests, it told rightly whether a magnet has a net moment or is an antiferromagnet in 82 of 96, made strong magnets' net moments 14% too large on average, and gave moments to 13 of 22 that have no magnetic order. Its competing phases and elements may have used any of our builds. Put on one zero, their energies agreed within 0.13 meV per atom in nine of ten, but about one magnetic run in fifty ended in another state."}, "notes": ["The moments are spins alone, and a site's is that within a sphere whose radius is about 0.4 of its atom's shortest bond.", "The values with spin–orbit coupling rest on a further run, with no atom moved and the spins started along c. All the others leave it out.", "The polarisation is averaged over about 0.1 eV.", "Moments that are too large can reverse the polarisation's sign, as they do in iron.", "In our tests r²SCAN made most magnetic metals' net moments too large, a few by over half. A weak moment can be several times too large, and even a large one may not be real.", "r²SCAN puts the magnetic metals Cr, Fe and Co too low in energy beside many of their compounds, so this crystal's energy above the hull may be too high."], "caution": "Some of these results are doubtful; see the notes after them.", "values": {"magnetic_order": "ferromagnetic", "kind_of_order_is_decided_in_this_method": true, "net_moment_μB_per_formula_unit": 6.99, "magnetisation_T": 0.69, "site_moments_μB": {"Fe": 2.46, "In": -0.07, "Sn": -0.1}, "spin_polarisation_at_fermi_level_percent": 15, "with_spin_orbit": {"sizes_of_spin_moments_μB": {"Fe": 2.47}, "net_spin_moment_μB_per_formula_unit": 7.03}, "without_it_on_the_same_k_points": {"sizes_of_spin_moments_μB": {"Fe": 2.47}, "net_spin_moment_μB_per_formula_unit": 7.03}, "list_of_orders": [{"order": "parallel spins", "energy_meV_per_magnetic_atom": 0}, {"order": "spins opposed in none of the Fe–Fe pairs at 2.72 Å and all at 4.89 Å", "energy_meV_per_magnetic_atom": 5.5}, {"order": "spins opposed in 2/3 of the Fe–Fe pairs at 2.72 Å and 2/3 at 4.89 Å", "energy_meV_per_magnetic_atom": 87}, {"order": "spins opposed in 1/3 of the Fe–Fe pairs at 2.72 Å and 1/3 at 4.89 Å", "energy_meV_per_magnetic_atom": 108}]}, "structure": {"cell": {"a": 5.436, "c": 13.907}, "sites": [["Fe", "9d", 0.5, 0, 0.5], ["In", "3a", 0, 0, 0], ["Sn", "3b", 0, 0, 0.5], ["S", "6c", 0, 0, 0.282]], "relaxed_in": "r²SCAN", "starting_structure": "a calculated one, made by putting other elements into a structure from the Materials Project or the Crystallography Open Database and relaxing it with the learned potential PET-OMat"}, "ground_state": {"method": "r²SCAN", "program": "dft", "energy_above_hull_meV_per_atom": 126}, "notes_on_the_results": {"notes": ["By their coarse meshes of k-points, the list's energies can be several meV off.", "This is the lowest state found from nine collinear starts. The list's distances and energies, per Fe, are from rougher runs with fewer k-points, on the structure relaxed from parallel spins. With the two compared states relaxed and with the full k-points, the best other state lies 9.3 meV per Fe higher. The list leaves out further states, from +111 up."]}}